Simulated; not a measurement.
{"formula": "Tl2CuCoF6", "space_group": "I4/mmm", "property": "magnetic ground state among collinear orders", "method": {"name": "r²SCAN+U (U = 2.3 eV on Co)", "program": "dft", "known_error": "On oxides and halides with a U in our tests, it told rightly whether a magnet has a net moment or is an antiferromagnet in 158 of 184, missed measured ordered moments by 0.3 μB on average, and gave an order to 10 of 11 that really have none. Its competing phases and elements may have used any of our builds. Put on one zero, their energies agreed within 0.13 meV per atom in nine of ten, but about one magnetic run in fifty ended in another state."}, "notes": ["The moments are spins alone, and a site's is that within a sphere whose radius is about 0.4 of its atom's shortest bond.", "A label such as F1 counts that element's sites, in the structure's order.", "The values with spin–orbit coupling rest on a further run, with no atom moved and the spins started along c. All the others leave it out."], "caution": "Some of these results are doubtful; see the notes after them.", "values": {"magnetic_order": "ferrimagnetic", "kind_of_order_is_decided_in_this_method": true, "net_moment_μB_per_formula_unit": 2.0, "magnetisation_T": 0.17, "site_moments_μB": {"Cu": -0.75, "Co": 2.61, "F1": -0.04}, "with_spin_orbit": {"sizes_of_spin_moments_μB": {"Cu": 0.75, "Co": 2.61}, "net_spin_moment_μB_per_formula_unit": 2.0}, "without_it_on_the_same_k_points": {"sizes_of_spin_moments_μB": {"Cu": 0.75, "Co": 2.61}, "net_spin_moment_μB_per_formula_unit": 2.0}, "list_of_orders": [{"order": "the ground state's order (spins opposed in all of the Co–Cu pairs at 4.04 Å and all at 4.18 Å)", "energy_meV_per_magnetic_atom": -56}, {"order": "spins opposed in all of the Co–Cu pairs at 4.04 Å and half at 4.18 Å", "energy_meV_per_magnetic_atom": -48}, {"order": "spins opposed in all of the Co–Cu pairs at 4.04 Å and none at 4.18 Å", "energy_meV_per_magnetic_atom": -35}, {"order": "spins opposed in half of the Co–Cu pairs at 4.04 Å and half at 4.18 Å", "energy_meV_per_magnetic_atom": -31}, {"order": "parallel spins", "energy_meV_per_magnetic_atom": 0}]}, "structure": {"cell": {"a": 5.919, "c": 8.025}, "sites": [["Tl", "4d", 0, 0.5, 0.25], ["Cu", "2a", 0, 0, 0], ["Co", "2b", 0, 0, 0.5], ["F", "4e", 0, 0, 0.2361], ["F", "8h", 0.2567, 0.2567, 0]], "relaxed_in": "r²SCAN+U (U = 2.3 eV on Co)", "starting_structure": "a calculated one from the Alexandria database"}, "ground_state": {"method": "r²SCAN+U", "program": "dft", "energy_above_hull_meV_per_atom": 18}, "notes_on_the_results": {"notes": ["By their coarse meshes of k-points, the list's energies can be several meV off.", "Spins are opposed in all of the Co–Cu pairs at 4.01 Å and in all at 4.19 Å. The pairs that F bridges at over 140° are Co–F–Cu at 4.01 Å (179°) and 4.19 Å (179°), all opposed.", "This is the lowest state found from eight collinear starts. The list's distances and energies, per Cu or Co atom, are from rougher runs with fewer k-points, on the structure relaxed from parallel spins. With the two compared states relaxed and with the full k-points, this state lies 58 meV per Cu or Co atom below parallel spins. The list leaves out further states, from −25 up.", "The electrons with a U may settle in several states, and this is the lowest that a search found in this cell. The orbitals with a U have less symmetry than the starting structure, and the atoms were free to follow. A run that starts from free atoms' orbitals, with high parallel spins, ends instead in another insulating state. That lies 9 meV per atom above the lowest state that a search of the orbitals finds, with both on a starting guess that a learned potential had relaxed and DFT hadn't.", "The crystal has moments on Cu, which has no U, and in our tests on such compounds the gap in r²SCAN+U was typically a third of HSE06's."]}}